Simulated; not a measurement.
{"formula": "KNi3(PO4)(P2O7)", "space_group": "P2_1/c", "property": "relaxed structure and formation energy", "method": {"name": "r²SCAN+U (U = 2.4 eV on Ni)", "program": "dft", "known_error": "On oxides and halides with a U in our tests, it missed measured formation enthalpies by 0.03 eV per atom and volumes by 1% on average. Its competing phases and elements may have used any of our builds. Put on one zero, their energies agreed within 0.13 meV per atom in nine of ten, but about one magnetic run in fifty ended in another state."}, "notes": ["A learned potential took the relaxation's first steps, and DFT finished it. No distortion of lower symmetry was looked for, except any that an order of spins or orbitals brings, so the crystal may be unstable against one.", "The hull is built from a list of measured and predicted phases of these elements, in the same method. Most of those were relaxed by a learned potential and then loosely by DFT, which in a few left the potential's cell as it was.", "The energies of the metals with a U, and of O₂, F₂ and Cl₂, each have a shift that is fitted to measured formation enthalpies.", "A label such as Ni1 counts that element's sites, in the structure's order.", "The formation energy is relative to bcc K, Ni's fitted energy, black P (measured enthalpies usually start from red P or else from white P, which lies higher) and O₂'s fitted energy.", "Our list of phases has no other structure of this formula, so none was compared.", "In our tests on oxides of divalent Mn or Ni, the gap in r²SCAN with a U was mostly too narrow, by up to 1.8 eV.", "r²SCAN+U can choose the wrong magnetic order, or give one to a crystal that really has none."], "caution": "Some of these results are doubtful; see the notes after them.", "structure": {"cell": {"a": 9.865, "b": 9.395, "c": 10.065, "beta": 119.95}, "sites": [["K", "4e", 0.0836, 0.2365, 0.0824], ["Ni", "4e", 0.2376, 0.6287, 0.8765], ["Ni", "4e", 0.4051, 0.1311, 0.8975], ["Ni", "4e", 0.4148, 0.6311, 0.2361], ["P", "4e", 0.0979, 0.5597, 0.2474], ["P", "4e", 0.2699, 0.5741, 0.5774], ["P", "4e", 0.3969, 0.1623, 0.5687], ["O", "4e", 0.0438, 0.5242, 0.8613], ["O", "4e", 0.0857, 0.7194, 0.2335], ["O", "4e", 0.1262, 0.52, 0.4188], ["O", "4e", 0.2407, 0.5212, 0.7009], ["O", "4e", 0.2483, 0.5085, 0.25], ["O", "4e", 0.2664, 0.2286, 0.4234], ["O", "4e", 0.2706, 0.7364, 0.5635], ["O", "4e", 0.3914, 0.5003, 0.0654], ["O", "4e", 0.4025, 0.2247, 0.715], ["O", "4e", 0.4177, 0.5036, 0.5845], ["O", "4e", 0.4475, 0.7295, 0.916]], "relaxed_in": "r²SCAN+U (U = 2.4 eV on Ni)", "before_relaxation": {"source": "a measured one from the Crystallography Open Database", "space_group": "P2_1/c", "cell": {"a": 9.859, "b": 9.395, "c": 10.074, "beta": 119.94}, "sites": [["K", "4e", 0.0828, 0.2354, 0.0811], ["Ni", "4e", 0.237, 0.6278, 0.8754], ["Ni", "4e", 0.4045, 0.1321, 0.8967], ["Ni", "4e", 0.4151, 0.6312, 0.2358], ["P", "4e", 0.0986, 0.5594, 0.2475], ["P", "4e", 0.2704, 0.5739, 0.5767], ["P", "4e", 0.3965, 0.1622, 0.5685], ["O", "4e", 0.0428, 0.5246, 0.8604], ["O", "4e", 0.0863, 0.7189, 0.2333], ["O", "4e", 0.127, 0.52, 0.4182], ["O", "4e", 0.2406, 0.5211, 0.6996], ["O", "4e", 0.249, 0.5084, 0.2503], ["O", "4e", 0.2662, 0.2284, 0.4234], ["O", "4e", 0.2717, 0.736, 0.5634], ["O", "4e", 0.3911, 0.5003, 0.0655], ["O", "4e", 0.4018, 0.2247, 0.7142], ["O", "4e", 0.4182, 0.5038, 0.5844], ["O", "4e", 0.4481, 0.7293, 0.9164]]}}, "values": {"formation_energy_eV_per_atom": -2.168, "energy_above_hull_meV_per_atom": 0, "band_gap_eV": 4.14, "gap_is_direct": false, "least_direct_gap_eV": 4.15, "density_g_per_cm3": 3.98, "volume_Å3_per_atom": 11.23, "magnetic_order": "antiferromagnetic", "kind_of_order_is_decided_in_this_method": false, "net_moment_μB_per_formula_unit": 0.0, "dimensions_of_bonding": 3, "is_polar": false, "nearest_neighbours_Å": {"P–O": 1.49, "Ni–O": 2.01, "K–O": 2.76}, "neighbours": {"K": "12 O at 2.76 to 3.40 Å and 1 Ni at 3.41 Å [1 more O at 3.65 Å]", "Ni1, Ni2 and Ni3": "6 O at 2.01 to 2.22 Å [NiO₆ octahedron, uneven bonds, angles 70 to 108°]", "P1, P2 and P3": "4 O at 1.49 to 1.65 Å", "O1": "1 P at 1.50 Å, 1 Ni at 2.09 Å (P–O–Ni 142°) and 2 K at 2.77 and 3.40 Å", "O2 and O6": "1 P at 1.51 to 1.52 Å, 1 Ni at 2.01 to 2.05 Å (P–O–Ni 95 to 129°) and 2 K at 2.79 to 3.06 Å", "O3": "2 P at 1.60 and 1.65 Å (125° apart) and 2 K at 2.90 and 3.06 Å", "O4": "1 P at 1.49 Å, 1 Ni at 2.05 Å (P–O–Ni 130°) and 1 K at 2.80 Å", "O5, O7 and O9": "1 P at 1.53 to 1.56 Å, 2 Ni at 2.01 to 2.16 Å and 1 K at 2.76 to 3.05 Å", "O8": "1 P at 1.53 Å and 2 Ni at 2.03 and 2.12 Å", "O10 and O11": "1 P at 1.57 to 1.59 Å and 3 Ni at 2.05 to 2.22 Å"}, "shortest_distances_of_other_pairs_Å": {"Ni–Ni": 2.98, "K–P": 3.3}, "lowest_mixture_of_other_formulas": [{"formula": "K2Ni4(PO4)2(P2O7)", "space_group": "C2/c", "share_of_atoms": 0.694, "formation_energy_eV_per_atom": -2.189, "structure_is_from": "the Materials Project"}, {"formula": "Ni2P2O7", "space_group": "P2_1/c", "share_of_atoms": 0.306, "formation_energy_eV_per_atom": -2.1, "structure_is_from": "the Materials Project"}], "energy_above_that_mixture_meV_per_atom": -7}, "measured": ["Measured at an unlisted temperature: a = 9.859 Å, b = 9.395 Å, c = 10.074 Å and β = 119.94° (Moutataouia et al., Acta Crystallographica E, 2013; COD 2239160). The relaxed volume is the same. In the measured cell, the relaxed fractional coordinates put every atom within 0.02 Å of its measured place.", "Measured: volume 11.23 Å³/atom (296 K, diffraction)."], "notes_on_the_results": {"notes": ["Through its 6 O, Ni1 shares an edge with 1 Ni, and corners with 2 Ni (Ni–O–Ni 113 to 127°) and 6 P. Through their 6 O, Ni2 and Ni3 each share edges with 3 Ni and 1 P, and corners with 2 Ni (Ni–O–Ni 113 to 127°) and 4 P. Through its 4 O, P1 shares corners with 4 Ni and 1 P (P–O–P 125°). Through its 4 O, P2 shares corners with 6 Ni and 1 P (P–O–P 125°). Through its 4 O, P3 shares edges with 2 Ni, and corners with 4 Ni. That count leaves out K.", "The relaxed crystal is itself among the listed phases, one from the Materials Project, and the Materials Project or the COD lists a sample in its space group.", "The magnetic order is undecided, since the lowest states are too close to rank with confidence.", "The gap depends on the order: in r²SCAN+U and on the same k-points, another state, with a net moment of 2.0 μB per formula unit, has a gap that is 0.15 eV narrower.", "Occupations of the d shells' natural orbitals, out of 1 for each spin, with U = 2.4 eV on Ni: Ni1, majority 1.00 × 5 and minority 1.00 × 3, 0.11, 0.10; Ni2, majority 1.00 × 4, 0.99 and minority 1.00 × 3, 0.15, 0.12; Ni3, majority 1.00 × 5 and minority 1.00 × 3, 0.14, 0.12.", "The band gap is indirect, from the zone-boundary point k = (0, 0.5, 0) to the zone-boundary point k = (0.5, 0, 0). The least direct gap lies at the zone-boundary point k = (0, 0.5, 0). Here k is in the reciprocal axes of the conventional cell."]}, "run_times": {"relaxation_and_ground_state": ["The learned potential PET-OMat, first guess at the structure, which DFT may not use (72 atoms): 14 s on 4 vCPUs (Intel Xeon).", "r²SCAN+U single point, 58 runs: from 31 s (72 atoms, 8 k-points, light settings) to 5.5 min (72 atoms, 8 k-points, spin-polarised, light settings) on 4 vCPUs, summing to 93 min.", "r²SCAN+U single point, 8 runs (spin-polarised): from 20 s (72 atoms, 8 k-points, light settings) to 82 s (72 atoms, 64 k-points) on 16 vCPUs (AMD EPYC), summing to 5.6 min.", "r²SCAN+U single point, 8 runs (spin-polarised): from 4 s (72 atoms, 8 k-points, light settings) to 9 s (144 atoms, 32 k-points) on one H100 GPU, summing to 40 s.", "r²SCAN+U relaxation (72 atoms, 16 k-points, spin-polarised, 6 steps): 6 s on one H100 GPU.", "r²SCAN+U single point with band energies (72 atoms, 64 k-points, bands at 59 k-points, spin-polarised): 4.9 min on 16 vCPUs (AMD EPYC).", "r²SCAN+U single point with band energies (72 atoms, 64 k-points, bands at 21 k-points, spin-polarised): 9 s on one H100 GPU.", "Together these used 9.0 vCPU-hours and 55 s of an H100."]}}